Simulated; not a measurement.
{"formula": "Ba2UAs3", "space_group": "C2/m", "property": "band gap", "method": {"name": "HSE06, without phonons or spin–orbit coupling", "program": "dft", "known_error": "We have no test on such magnets, and in our tests on four magnetic dioxides of actinides HSE06 missed the measured gap by 0.3 eV on average."}, "notes": ["Whether the gap is direct is judged in the zone of the magnetic cell, which is twice as large as the crystal's primitive cell and folds its bands.", "Spin–orbit coupling, which is left out, splits a partly filled f shell, and may change this gap markedly.", "The remaining notes are on the crystal's structure and ground state.", "A partly filled 5f shell has several states in r²SCAN, and a calculation can end in one that is up to 0.1 eV per atom above the lowest, with another gap and another ranking of the magnetic orders.", "The ground state's moments on uranium are the spins alone, without the orbital moments that spin–orbit coupling brings. The real moments on uranium, and their order, may be quite different, or they may vanish.", "r²SCAN+rVV10 can choose the wrong magnetic order, or give one to a crystal that really has none."], "values": {"band_gap_eV": 0.94, "gap_type": "indirect", "least_direct_gap_eV": 1.05, "band_gap_with_spin_orbit_eV": null}, "structure": {"cell": {"a": 7.684, "b": 13.292, "c": 7.867, "beta": 109.12}, "sites": [["Ba", "2a", 0, 0, 0], ["Ba", "2d", 0, 0.5, 0.5], ["Ba", "4g", 0, 0.3409, 0], ["U", "4h", 0, 0.1677, 0.5], ["As", "4i", 0.1991, 0, 0.7055], ["As", "8j", 0.2441, 0.185, 0.2905]], "relaxed_in": "r²SCAN+rVV10", "starting_structure": "a calculated one from the Alexandria database"}, "ground_state": {"method": "r²SCAN+rVV10", "program": "dft", "energy_above_hull_meV_per_atom": 11, "band_gap_eV": 0.74, "band_gap_with_spin_orbit_eV": 0.71, "magnetic_order": "antiferromagnetic"}, "notes_on_the_results": {"notes": ["HSE06 with spin–orbit coupling isn't set up here for magnets. The change that the coupling makes in r²SCAN+rVV10 would leave a gap of 0.90 eV, but what it does to this partly filled shell there needn't hold in HSE06."]}, "run_times": {"this_property": ["HSE06 single point with band energies, 2 runs (24 atoms, 12 k-points, bands at 7 k-points, spin-polarised): 22 to 24 min each on 32 vCPUs (Intel Xeon).", "PBEsol+U single point, with its SCF unconverged (24 atoms, 4 k-points, spin-polarised): 2.2 min on 4 vCPUs (Intel Xeon).", "PBEsol+U single point, 2 runs (24 atoms, 4 k-points, spin-polarised): 67 s to 5.9 min each on 4 vCPUs (Intel Xeon).", "PBEsol+U search for the lowest filling of the orbitals (24 atoms, 4 k-points, spin-polarised, light settings): 2.9 min on 4 vCPUs (Intel Xeon).", "Together these used 25 vCPU-hours."]}}